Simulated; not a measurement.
{"formula": "AgSb(PO4)2", "space_group": "P-3", "property": "electronic permittivity and Born charges", "method": {"name": "HSE06 perturbation theory, with the ions held, on the structure from r²SCAN", "program": "dft", "known_error": "In our tests of HSE06 on 19 crystals without moments, the electronic permittivity was typically 2% from the measured one, and at worst 35% too low."}, "notes": ["The indices and the reflectance, at normal incidence, hold well below the gap and above the vibrations, and the polarisability is by Clausius and Mossotti's relation. A single permittivity is a mean over directions, and the single index and the reflectance follow from the mean electronic permittivity. The principal indices are listed lowest first, and the birefringence is their spread.", "Tensors have x along a and y in the plane of a and b, and a Born tensor is that of the atom at its site's listed position, with a row for each direction of the field. An element's sites are numbered in the structure's order.", "The values leave out spin–orbit coupling.", "The remaining notes are on the crystal's structure and ground state.", "r²SCAN puts Cu's and Ag's filled d levels too high, so such a compound's gap is typically 0.8 to 1.5 eV too narrow, and can close.", "With spin–orbit coupling a gap in r²SCAN is usually too narrow, so it needn't be nearer the real one than the gap without."], "caution": "Some of these results are doubtful; see the notes after them.", "values": {"electronic_permittivity": 2.97, "refractive_index": 1.72, "principal_refractive_indices": [1.716, 1.716, 1.742], "birefringence": 0.026, "reflectance_below_the_gap": 0.071, "electronic_polarisability_Å3_per_formula_unit": 14.3, "electronic_permittivity_tensor": [[2.94, 0, 0], [0, 2.94, 0], [0, 0, 3.03]], "born_charges_e": [{"site": "Ag", "mean": 1.48, "tensor": [[1.53, 0, 0], [0, 1.53, 0], [0, 0, 1.37]]}, {"site": "Sb", "mean": 4.94, "tensor": [[5.15, 0.68, 0], [-0.68, 5.15, 0], [0, 0, 4.51]]}, {"site": "P", "mean": 3.74, "tensor": [[3.73, -0.72, 0], [0.72, 3.73, 0], [0, 0, 3.75]]}, {"site": "O1", "mean": -1.54, "tensor": [[-1.29, 0.08, 0], [-0.08, -1.29, 0], [0, 0, -2.05]]}, {"site": "O2", "mean": -1.8, "tensor": [[-1.2, -0.13, 0.08], [-0.34, -2.66, 0.84], [0.14, 0.74, -1.54]]}]}, "structure": {"cell": {"a": 4.737, "c": 7.79}, "sites": [["Ag", "1a", 0, 0, 0], ["Sb", "1b", 0, 0, 0.5], ["P", "2d", "1/3", "2/3", 0.2721], ["O", "2d", "1/3", "2/3", 0.0821], ["O", "6g", 0.0422, 0.3488, 0.348]], "relaxed_in": "r²SCAN", "starting_structure": "a calculated one from the Alexandria database"}, "ground_state": {"method": "r²SCAN", "program": "dft", "energy_above_hull_meV_per_atom": 28, "magnetic_order": "none"}, "notes_on_the_results": {"notes": ["The structure's stability wasn't tested in HSE06. In r²SCAN a vibration at Γ is imaginary, at 44i cm⁻¹."]}, "run_times": {"this_property": ["HSE06 single point (12 atoms, 36 k-points): 9 s on 16 vCPUs (AMD EPYC).", "HSE06 DFPT permittivity and Born charges with their ground state (12 atoms, 36 k-points, further k-points of its own for the field's response): 35 s on 16 vCPUs (AMD EPYC).", "Together these used 12 vCPU-minutes."]}}